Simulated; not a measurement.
{"formula": "AcCoPH", "space_group": "P4/nmm", "property": "band gap", "method": {"name": "HSE06, without phonons or spin–orbit coupling", "program": "dft", "known_error": "In our tests HSE06 closed several narrow gaps, of up to 0.3 eV, and an optical one of 0.75 eV. A zero can also be false where the real crystal has a lower symmetry."}, "notes": ["The run keeps the crystal's symmetry, so it could miss a gap that needs orbitals or charges to order.", "The remaining notes are on the crystal's structure and ground state.", "r²SCAN can give a metal moments that are too large, or that the real one lacks, and can choose the wrong order.", "r²SCAN puts the magnetic metals Cr, Fe and Co too low in energy beside many of their compounds, so this crystal's energy above the hull may be too high."], "caution": "Some of these results are doubtful; see the notes after them.", "structure": {"origin_choice": 2, "cell": {"a": 3.948, "c": 8.52}, "sites": [["Ac", "2c", 0.25, 0.25, 0.3091], ["Co", "2a", 0.75, 0.25, 0], ["P", "2c", 0.25, 0.25, 0.8723], ["H", "2b", 0.75, 0.25, 0.5]], "relaxed_in": "r²SCAN", "starting_structure": "a calculated one from the Alexandria database"}, "values": {"band_gap_eV": 0.0, "sizes_of_the_largest_moments_within_atomic_spheres_μB": {"Co": 1.27}}, "ground_state": {"method": "r²SCAN", "program": "dft", "energy_above_hull_meV_per_atom": 41, "band_gap_eV": 0.0, "band_gap_with_spin_orbit_eV": 0.0, "magnetic_order": "ferromagnetic", "kind_of_order_is_decided_in_this_method": false}, "notes_on_the_results": {"notes": ["Neither spin has a gap at the Fermi level in HSE06.", "HSE06's run for the gap ends with other moments than the ground state's: the net moment per formula unit goes from 0.77 to 1.25 μB.", "The remaining notes are on the crystal's structure and ground state.", "The magnetic order is undecided, since the lowest states are too close to rank with confidence."]}, "run_times": {"this_property": ["HSE06 single point with band energies, 2 runs (8 atoms, 128 k-points, bands at 4 k-points, spin-polarised): 84 to 91 s each on 16 vCPUs (Intel Xeon).", "PBEsol+U single point, 2 runs (8 atoms, 16 k-points, spin-polarised): 7 to 9 s each on 4 vCPUs (Intel Xeon).", "PBEsol+U search for the lowest filling of the orbitals (8 atoms, 16 k-points, spin-polarised, light settings): 10 s on 4 vCPUs (Intel Xeon).", "Together these used 48 vCPU-minutes."]}}